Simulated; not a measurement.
{"material": "amorphous Ho₂O₃ on GaN", "family": "amorphous insulators on GaN and silicon carbide", "design": {"channel": "GaN", "host": "Ho", "guest": null, "share": 0.1, "nitrogen": 0}, "what": "one cell of amorphous Ho₂O₃", "formula": "Ho38O57", "method": "Quenched from the melt with the learned potential PET-MAD, which also gave the vibrations, and relaxed with its cell in r²SCAN (our DFT code). The gap with vibrations is from one snapshot, so its difference from the gap at rest is noisy. A gap is at Γ. It passes over one filled level for every 20 anions, and up to as many empty ones that are spread over fewer than ten atoms. The optical permittivity is from r²SCAN in VASP.", "check_against_measurements": {"summary": "Barriers for holes were compared with 18 photoemission values from three groups, mostly of simple oxides on GaN. A change of insulator within one group's values was 0.63 eV off, against 1.03 eV for predicting no change, but among the metal oxides alone it was hardly better than predicting no change. Barriers for electrons failed the same check (1.6 eV off, no better than no change), and oxynitrides, the interface's own dipole and the other properties are unchecked.", "properties": {"barrier for holes": {"bar": "missed, with an error in a change of 0.63 eV, where 0.5 was allowed and predicting no change gives 1.03", "least_change_taken_as_resolved": "0.65 eV"}}, "failed": {"barrier for electrons": "an error in a change of 1.63 eV, against a bar of 0.50 and 1.60 for predicting no change"}}, "known_limit": "Against 12 measured cases on GaN and SiC, ten of this method's conduction edges were within about 0.8 eV, as often high as low. MgO's was about 3 eV too low, and that of an oxide of Al and Ti 1.5 eV too high. So a change in the barrier for electrons between insulators was no better than predicting none. Where our DFT code holds a lanthanide's 4f shell in the core, it uses pslibrary's PAW files with an added f projector. That projector was set by agreement with VASP, so a repeat in VASP isn't wholly independent.", "caveats": ["The learned potential treated Ho as Y. DFT has Ho with its 4f shell in the core, so the edges leave out any 4f levels.", "By our own rule, a cell is partly crystallised if its cations' strongest Bragg peak is over half a perfect crystal's. Glassy ones have 0.15 to 0.4 of it, and some lie between.", "The hybrid's gaps of these glasses can miss those of real films by about 2 eV either way. Silica's is 9.9 eV against a measured 8.9 (Afanas'ev and Stesmans, 2000), and MgO's barriers on GaN are 2.3 eV for holes and 0.1 for electrons, against a measured 1.2 and 2.8 (Supardan and colleagues, 2019)."], "quench_ps": 13.8, "partly_crystallised": false, "density_g_cm3": 8.406, "optical_permittivity_zz": 3.802, "gap_ev": {"r2scan": 3.562, "hse06": 4.552, "dielectric_dependent_pbe0": 5.403, "dielectric_dependent_pbe0_with_vibrations": 5.222}, "cations": {"Ho": {"anions_around": 6.079, "median_bond_angstrom": 2.263}}, "largest_force_left_ev_angstrom": 0.026, "structure_from_learned_potential": {"lattice_angstrom": [[11.299, 0.0, 0.0], [0.0, 11.299, 0.0], [0.0, 0.0, 11.299]], "sites_fractional": [["O", 0.2911, 0.9248, 0.9215], ["Ho", 0.8779, 0.5409, 0.2663], ["O", 0.1501, 0.1351, 0.2213], ["O", 0.6521, 0.2077, 0.0698], ["Ho", 0.2892, 0.2165, 0.1077], ["O", 0.1057, 0.6519, 0.1728], ["O", 0.4536, 0.4636, 0.8646], ["O", 0.7146, 0.4561, 0.1153], ["O", 0.4145, 0.2244, 0.9584], ["O", 0.5103, 0.4064, 0.3801], ["O", 0.9165, 0.8756, 0.45], ["O", 0.7513, 0.0093, 0.8075], ["O", 0.1311, 0.9018, 0.1864], ["Ho", 0.0147, 0.3362, 0.0078], ["Ho", 0.7733, 0.278, 0.2065], ["Ho", 0.5708, 0.3653, 0.9939], ["O", 0.5781, 0.9082, 0.0126], ["Ho", 0.3573, 0.3546, 0.4681], ["O", 0.1816, 0.66, 0.6234], ["O", 0.0393, 0.9287, 0.9451], ["Ho", 0.073, 0.8781, 0.5684], ["Ho", 0.4566, 0.6156, 0.9918], ["Ho", 0.802, 0.0121, 0.3743], ["Ho", 0.5416, 0.5687, 0.7032], ["O", 0.2371, 0.925, 0.6761], ["Ho", 0.9063, 0.8964, 0.8138], ["O", 0.0066, 0.028, 0.7021], ["O", 0.2711, 0.18, 0.7187], ["O", 0.4578, 0.6943, 0.3317], ["O", 0.9509, 0.5033, 0.6534], ["Ho", 0.3171, 0.7743, 0.7555], ["Ho", 0.7719, 0.1615, 0.9271], ["O", 0.9689, 0.6167, 0.4151], ["Ho", 0.424, 0.2965, 0.7619], ["O", 0.145, 0.0556, 0.4936], ["O", 0.11, 0.3271, 0.4938], ["Ho", 0.7922, 0.594, 0.9916], ["Ho", 0.0932, 0.5189, 0.5182], ["O", 0.8982, 0.1865, 0.0777], ["O", 0.5031, 0.9966, 0.7623], ["O", 0.7532, 0.4245, 0.3455], ["O", 0.6365, 0.2604, 0.8163], ["Ho", 0.4496, 0.031, 0.9539], ["Ho", 0.175, 0.7888, 0.034], ["O", 0.958, 0.5157, 0.926], ["O", 0.3957, 0.0323, 0.1726], ["Ho", 0.8029, 0.3941, 0.7444], ["Ho", 0.2333, 0.9954, 0.3281], ["Ho", 0.3371, 0.0645, 0.5806], ["O", 0.7973, 0.2356, 0.6072], ["O", 0.499, 0.2079, 0.5836], ["Ho", 0.7353, 0.8419, 0.1198], ["O", 0.6777, 0.7481, 0.6508], ["Ho", 0.0722, 0.28, 0.3085], ["Ho", 0.5157, 0.0776, 0.3404], ["O", 0.8806, 0.9447, 0.203], ["Ho", 0.8158, 0.6481, 0.5569], ["O", 0.6852, 0.5119, 0.8583], ["Ho", 0.5881, 0.5487, 0.2714], ["Ho", 0.6263, 0.845, 0.8181], ["O", 0.3461, 0.169, 0.393], ["O", 0.6277, 0.914, 0.2772], ["Ho", 0.6621, 0.3341, 0.4813], ["O", 0.4049, 0.9258, 0.4216], ["Ho", 0.1654, 0.0524, 0.8265], ["Ho", 0.0055, 0.7882, 0.2862], ["Ho", 0.647, 0.1046, 0.664], ["Ho", 0.5818, 0.8058, 0.4751], ["Ho", 0.4675, 0.8328, 0.1904], ["O", 0.253, 0.5208, 0.3955], ["O", 0.166, 0.817, 0.4073], ["O", 0.5963, 0.6888, 0.1134], ["O", 0.4105, 0.4383, 0.6292], ["Ho", 0.261, 0.544, 0.2013], ["O", 0.9525, 0.3809, 0.1964], ["O", 0.7858, 0.7838, 0.9269], ["Ho", 0.0499, 0.6139, 0.783], ["O", 0.8555, 0.6943, 0.1596], ["O", 0.204, 0.6751, 0.8793], ["O", 0.9081, 0.2759, 0.8553], ["O", 0.4392, 0.7207, 0.5987], ["Ho", 0.0238, 0.0423, 0.1056], ["O", 0.4864, 0.7163, 0.8334], ["O", 0.4459, 0.4719, 0.1268], ["O", 0.93, 0.1673, 0.3815], ["O", 0.3373, 0.7129, 0.1053], ["Ho", 0.3124, 0.704, 0.4609], ["O", 0.1891, 0.3707, 0.1555], ["O", 0.6956, 0.4882, 0.6046], ["Ho", 0.9961, 0.1779, 0.5664], ["O", 0.9562, 0.7577, 0.6951], ["O", 0.7045, 0.6692, 0.3977], ["O", 0.6772, 0.1798, 0.3445], ["O", 0.6503, 0.9899, 0.5071], ["O", 0.1422, 0.1776, 0.9824]]}, "structure_after_r2scan": {"lattice_angstrom": [[11.463, -0.121, 0.393], [-0.121, 11.056, 0.22], [0.393, 0.22, 11.21]], "sites_fractional": [["O", 0.3006, 0.9381, 0.9246], ["Ho", 0.9487, 0.5152, 0.2324], ["O", 0.1515, 0.1355, 0.2172], ["O", 0.6012, 0.1854, 0.1053], ["Ho", 0.2328, 0.2695, 0.0968], ["O", 0.0958, 0.6504, 0.1619], ["O", 0.4688, 0.453, 0.8637], ["O", 0.6339, 0.4571, 0.0911], ["O", 0.3649, 0.2063, 0.9699], ["O", 0.5534, 0.4139, 0.3553], ["O", 0.9275, 0.8627, 0.4621], ["O", 0.7717, 0.0093, 0.7835], ["O", 0.1345, 0.9045, 0.1832], ["Ho", 0.9663, 0.3177, 0.9574], ["Ho", 0.7378, 0.3024, 0.184], ["Ho", 0.5128, 0.3275, 0.0075], ["O", 0.6363, 0.9523, 0.9981], ["Ho", 0.3979, 0.3712, 0.4488], ["O", 0.1804, 0.6188, 0.6151], ["O", 0.0516, 0.9373, 0.9539], ["Ho", 0.0865, 0.9049, 0.5641], ["Ho", 0.4807, 0.5934, 0.0128], ["Ho", 0.8036, 0.0059, 0.3822], ["Ho", 0.5528, 0.5774, 0.7052], ["O", 0.2505, 0.9309, 0.6661], ["Ho", 0.924, 0.9027, 0.8271], ["O", 0.032, 0.0366, 0.7124], ["O", 0.2834, 0.1863, 0.704], ["O", 0.4783, 0.6842, 0.3614], ["O", 0.9407, 0.5399, 0.6375], ["Ho", 0.3551, 0.8121, 0.7746], ["Ho", 0.7305, 0.1256, 0.9402], ["O", 0.9776, 0.6111, 0.3971], ["Ho", 0.4267, 0.2991, 0.7465], ["O", 0.1752, 0.0647, 0.4658], ["O", 0.0596, 0.313, 0.5499], ["Ho", 0.792, 0.5719, 0.9935], ["Ho", 0.0828, 0.5038, 0.5093], ["O", 0.8633, 0.1692, 0.0689], ["O", 0.5089, 0.9609, 0.7742], ["O", 0.7891, 0.4293, 0.3252], ["O", 0.5803, 0.2034, 0.8514], ["Ho", 0.4584, 0.0354, 0.9677], ["Ho", 0.1899, 0.7943, 0.0329], ["O", 0.9427, 0.5009, 0.8762], ["O", 0.4083, 0.9955, 0.1639], ["Ho", 0.8056, 0.4298, 0.732], ["Ho", 0.255, 0.987, 0.3008], ["Ho", 0.3463, 0.0763, 0.5504], ["O", 0.7596, 0.2494, 0.6231], ["O", 0.5049, 0.2103, 0.5782], ["Ho", 0.7493, 0.8365, 0.1254], ["O", 0.6796, 0.7497, 0.6549], ["Ho", 0.0915, 0.2193, 0.3846], ["Ho", 0.5326, 0.0907, 0.2883], ["O", 0.8918, 0.9283, 0.2143], ["Ho", 0.8357, 0.6857, 0.5478], ["O", 0.6944, 0.5411, 0.8399], ["Ho", 0.6506, 0.582, 0.2868], ["Ho", 0.6497, 0.8323, 0.8288], ["O", 0.3691, 0.1891, 0.3694], ["O", 0.6327, 0.9193, 0.2719], ["Ho", 0.6834, 0.3394, 0.4736], ["O", 0.4176, 0.9364, 0.4116], ["Ho", 0.1844, 0.0616, 0.8256], ["Ho", 0.0137, 0.7877, 0.299], ["Ho", 0.6323, 0.0949, 0.6697], ["Ho", 0.58, 0.8148, 0.4887], ["Ho", 0.4738, 0.8142, 0.2168], ["O", 0.2671, 0.5134, 0.403], ["O", 0.1815, 0.8127, 0.4064], ["O", 0.5988, 0.7011, 0.1228], ["O", 0.4349, 0.4464, 0.6157], ["Ho", 0.2444, 0.5452, 0.2146], ["O", 0.8762, 0.416, 0.0918], ["O", 0.8045, 0.7756, 0.9373], ["Ho", 0.0622, 0.6277, 0.7687], ["O", 0.8279, 0.6562, 0.172], ["O", 0.2018, 0.7065, 0.8651], ["O", 0.8672, 0.2545, 0.823], ["O", 0.4399, 0.7266, 0.6161], ["Ho", 0.0208, 0.0457, 0.1082], ["O", 0.4973, 0.7127, 0.8611], ["O", 0.3581, 0.4304, 0.1049], ["O", 0.9319, 0.1322, 0.4446], ["O", 0.3458, 0.7019, 0.1154], ["Ho", 0.3158, 0.6925, 0.4856], ["O", 0.1135, 0.3882, 0.2364], ["O", 0.6992, 0.498, 0.5896], ["Ho", 0.9338, 0.1823, 0.6364], ["O", 0.9774, 0.7813, 0.6966], ["O", 0.7188, 0.7107, 0.4053], ["O", 0.6976, 0.1784, 0.3391], ["O", 0.6658, 0.9849, 0.5209], ["O", 0.1142, 0.1993, 0.9719]]}, "run_times": ["r²SCAN and HSE06 on the channel's crystal in our DFT code (4 atoms): 11 s on 16 vCPUs (Intel Xeon).", "melt, quench and vibrations of the glass with PET-MAD, 6 runs (95 atoms): 888 to 1,069 s each on 4 vCPUs (Intel Xeon).", "r²SCAN relaxation of the glass in our DFT code, 6 runs (95 atoms): 86 to 418 s each on 16 vCPUs (AMD EPYC).", "levels of the glass in our DFT code, once with HSE06 and twice with dielectric-dependent PBE0, 6 runs (95 atoms): 182 to 625 s each on 16 vCPUs (AMD EPYC, Intel Xeon).", "melt and quench of the insulator on the channel with PET-MAD, 10 runs (277 atoms): 748 to 1,591 s each on 16 vCPUs (AMD EPYC, Intel Xeon).", "r²SCAN relaxation of the stack in our DFT code, 10 runs (367 atoms): 427 to 1,681 s each on 16 vCPUs (Intel Xeon)."]}